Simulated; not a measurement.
{"formula": "CsSbF6", "space_group": "R-3", "property": "point defect", "of": {"defect": "Ge on Sb's site"}, "method": {"name": "DD-RSH-CAM supercell at one k-point, with the atoms held where r²SCAN left them after a search in PBEsol, and corrected for its size", "program": "VASP 6.6.1, with our DFT code for the band gap and the permittivities, and pydefect 0.10.1 for the correction", "known_error": "Four deep acceptors' levels were 0.4 to 1.2 eV deeper than measured."}, "notes": ["Charges from +1 to −1 were calculated, in a supercell of 48 atoms whose images lie 9.5 Å apart. There, at one mean-value k-point, away from Γ, VASP relaxed eleven defect structures with PBEsol, and then, with r²SCAN, the best at each charge that the defect held. A relaxation stops, often at its first step in the second functional, once it is predicted to gain under 4 meV more in the first or 8 meV in the second, and that gain is counted. One that runs out of steps may have up to 50 meV left. The size correction (after Kumagai and Oba) uses a static permittivity of 4.6 to 4.8 by axis.", "VASP then ran DD-RSH-CAM on four of the defect's structures and on the perfect cell, with the atoms held. Those are the states that were stable in r²SCAN or might become so, and the hybrid hasn't tested any other charge. The valence-band top is the perfect cell's highest level, moved by r²SCAN's step from its k-point to the true top, and the gap of 12.4 eV is DD-RSH-CAM's by our DFT code. These values leave out spin–orbit coupling, which hardly changes the ground state's gap. DD-RSH-CAM's share of exact exchange falls from 100% at short range to 49% at long range, which is the inverse of the crystal's electronic permittivity, and is half way between at 0.3 Å.", "No charge more negative than −1 was calculated, so any level at which this Ge takes electrons into its own s shell is missing. This Ge has no valence electron left to give once the defect's charge is −1, so at +1 the further holes are on the host's atoms. Only the nearest neighbours are listed, so longer bonds may be left out.", "The remaining notes are on the crystal's structure and ground state.", "The gap of a halide in r²SCAN is typically 25 to 35% too narrow, by our tests."], "caution": "Some of these results are doubtful; see the notes after them.", "values": {"host_band_gap_eV": 12.42, "stable_charges": [1, 0, -1], "further_charges_may_be_stable": true, "transition_levels": [{"charges": "+1/0", "above_valence_band_eV": 4.67, "below_conduction_band_eV": 7.75}, {"charges": "0/-1", "above_valence_band_eV": 5.63, "below_conduction_band_eV": 6.79}]}, "structure": {"cell": {"a": 7.867, "c": 8.088}, "sites": [["Cs", "3a", 0, 0, 0], ["Sb", "3b", 0, 0, 0.5], ["F", "18f", 0.051, 0.2156, 0.6376]], "relaxed_in": "r²SCAN", "starting_structure": "a measured one from the Crystallography Open Database"}, "ground_state": {"method": "r²SCAN", "program": "our DFT code", "energy_above_hull_meV_per_atom": 0, "magnetic_order": "none"}, "notes_on_the_results": {"notes": ["As the Fermi level rises through the gap, the defect's charge goes from +1 to 0, then −1. (+1/0) lies 4.67 eV above the valence-band top and 7.75 eV below the conduction-band bottom. (0/−1) lies 5.63 eV above the valence-band top and 6.79 eV below the conduction-band bottom.", "Counting from the valence-band top, the study from r²SCAN's energies, in HSE06's gap of 7.9 eV, has (0/−1) at 4.31 eV. That puts (0/−1) 3.54 eV below HSE06's conduction-band bottom. That study's energy at a charge of 0 isn't plain r²SCAN's, whose self-interaction tends to spread a carrier. The trapped hole's energy is taken from its orbital, as calculated in the same structure without that carrier.", "At a charge of −1, it has 6 F at 1.83 Å, where Sb had 6 F at 1.90 Å. At a charge of 0, with one unpaired electron and 96% of the atoms' spin on two F, it has 6 F at 1.77 to 1.93 Å, where Sb had 6 F at 1.90 Å. At a charge of +1, it has 4 F at 1.72 Å, where Sb had 6 F at 1.90 Å (of which 2 F are now 3.32 to 3.39 Å away), and lies 1.3 Å off the site, and one F atom has moved 1.5 Å off its site, and two F have formed a bond of 1.42 Å.", "At a charge of +1, DD-RSH-CAM leaves a force of 2.8 eV/Å, net of any in the perfect cell, on an atom, so that state might gain up to some tenths of an eV by relaxing. With self-interaction taken out, the study in r²SCAN traps a hole 4.31 eV from the valence-band top, at a charge of 0. Methods can differ by half an eV or more on such a carrier, even on one structure.", "No starting structure put a second hole into the first one's distortion, so a state with two may lie lower than any here, which would deepen its level or add one.", "In the study in r²SCAN, the last hole at a charge of +1 is bound hardly more deeply, if at all, than one that traps itself in the perfect crystal, which gains 1.59 eV with its self-interaction avoided. So it may belong or pass to the host, and that charge may not be stable. In our tests on seven alkali halides, DD-RSH-CAM's gap was within 0.45 eV of the measured one in five, and 0.8 and 1.3 eV too wide in the two fluorides. So this gap may be too wide, and levels may lie nearer one edge or both than is given."]}, "run_times": {"this_property": ["Our DFT code, r²SCAN DFPT permittivity and Born charges with their ground state (8 atoms, 81 k-points, further k-points of its own for the field's response): 5 s on 16 vCPUs (AMD EPYC).", "Our DFT code, RPA@r²SCAN dielectric matrix at one q-point with its ground state (8 atoms, 4 k-points, 1,297 empty bands, 150 eV screening cutoff): 9 s on 16 vCPUs (Intel Xeon).", "Our DFT code, DD-RSH-CAM single point (8 atoms, 54 k-points): 24 s on 16 vCPUs (Intel Xeon).", "Our DFT code, DD-RSH-CAM's screened stand-in single point with band energies (8 atoms, 54 k-points, bands at 1 k-point): 25 s on 16 vCPUs (Intel Xeon).", "Our DFT code, r²SCAN single point (8 atoms, 81 k-points): 8 s on 4 vCPUs (Intel Xeon).", "Our DFT code, HSE06 single point with band energies (8 atoms, 54 k-points, bands at 1 k-point): 19 s on 16 vCPUs (AMD EPYC).", "Our DFT code, r²SCAN single point with band energies (8 atoms, 128 k-points, bands at 4 k-points): 13 s on 4 vCPUs (Intel Xeon).", "Our DFT code, r²SCAN DFPT Γ-point phonons, permittivity and Born charges with their ground state (8 atoms, 81 k-points, further k-points of its own for the field's response): 20 s on 16 vCPUs (AMD EPYC).", "pydefect, finite-size charge corrections, 20 runs: 2 to 3 s each on 4 vCPUs, summing to 42 s.", "Its runs, timed or not, include those on the perfect crystal, and the semilocal search for the defect's structures."]}}